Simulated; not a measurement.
{"material": "amorphous Ni₆₉La₂₅P₆", "nominal_atomic_percent": {"La": 25.0, "Ni": 69.0, "P": 6.0}, "how_its_cells_were_made": "The learned potential PET-MAD-S 1.6 cooled 6 melts of about 100 atoms (starting temperature 1600 to 2000 K) at 17 to 23 K/ps, with its pressure corrected to DFT's, to 45% of their starting temperature, and then to 300 K in a few ps. VASP, in r²SCAN at one k-point, without spin, then relaxed each glass's atoms and volume at 0 K. So fast a quench leaves more disorder than a real glass has, and the composition may really crystallise or unmix.", "cells": 6, "density": {"method": "The volume that VASP's r²SCAN gave after the learned potential's quench.", "known_error": "Against 31 measured amorphous metals it was 3% high on average, and its root-mean-square error in a change was 9%.", "g_per_cm3": 7.71}, "resistivity": {"method": "Calculated by the Kubo–Greenwood formula, in r²SCAN without spin, by our plane-wave PAW DFT code, at 500 eV on a shifted 3×3×3 mesh. The formula's delta function is broadened to a half-width of 0.1 eV at 1/e of its height. The cells' conductivities are averaged over the axes and then over the cells. The structure is VASP's relaxed one, with no thermal motion, so the temperature enters only by the Fermi function. Spin–orbit coupling, localisation beyond the cell, and a real sample's impurities, voids and surfaces are left out.", "known_error": "It narrowly missed our bar on 93 measured amorphous metals with under 40% of Mn, Fe and Co. It was about 10% low on average, and the root-mean-square error of the logarithm was 26% (32% among films), against 53% for one constant. By a split made afterwards, the 71 that are based on transition metals give 21% against 28%, with 83% of clearly different pairs in the right order, where our bar is 85%. All ten that measure over 300 µΩ cm came out at 0.4 to 0.7 of that. Only one of the 93 held nitrogen, and none was a boride or phosphide of an early transition metal.", "numerical_tests": "In tests on other cells, a 4×4×4 mesh moved seven resistivities by −2 to +7%. In PBEsol, 200 atoms moved three glasses' by about 1%, and raised a better conductor's by 19%. Our own sum on VASP's matrix elements agreed within 3% in three cells, in r²SCAN and PBEsol.", "cautions": ["Some of these results are doubtful; see the notes after them."], "at_300_k_microohm_cm": 237.0, "its_standard_error_over_the_cells": 8.0, "by_cell_microohm_cm": {"1": 250.0, "2": 245.0, "3": 209.0, "4": 250.0, "5": 221.0, "6": 257.0}, "at_other_broadenings_microohm_cm": {"0.05 eV": 256.0, "0.2 eV": 225.0, "0.4 eV": 207.0}, "notes_on_the_results": {"cautions": ["In cells 1, 2, 5 and 6, the program found no broadening at which the conductivity is level at 300 K.", "The ten checked alloys that were calculated at over 200 µΩ cm came out at 0.5 to 1.4 of their measured values, and mostly too low."]}}, "thermal_conductivity": {"method": "The electrons' part is from the same Kubo–Greenwood sums, in r²SCAN without spin, by our plane-wave PAW DFT code. The vibrations' part is by the harmonic theory of Allen and Feldman, in r²SCAN without spin, by our plane-wave PAW DFT code. That relaxed the atoms of cells 1 and 2 again, and found the force constants by perturbation theory, at 500 eV and Γ with the levels smeared by 0.2 eV. They were interpolated to 4×4×4 wavevectors, and the theory's delta function was given a standard deviation of 0.43 to 0.46 meV. The structure is frozen at every temperature. Anharmonicity and the long free paths of sound waves are left out.", "known_error": "It failed our check on 17 totals from laboratories, with a root-mean-square error of the logarithm of 44%, against 42% for a guess from one resistivity for all. Without one paper's three Fe–Sn films, whose values are indirect, those are 27 and 39%. By a split made afterwards, the seven non-magnetic ones, all bulk glasses of Zr or Pd, give 9 and 15%, but are too few to judge by. The electrons' part has the resistivity's error. In five non-magnetic glasses the vibrations' part was 0.4 to 0.8 of what the measured total leaves after the Wiedemann–Franz law. Only room temperature was compared.", "cautions": ["Some of these results are doubtful; see the notes after them."], "total_at_300_k_w_per_m_k": 3.6, "electrons_part_at_300_k_w_per_m_k": 3.15, "their_lorenz_number_v2_per_k2": 2.49e-08, "vibrations_part_at_300_k_w_per_m_k": 0.46, "total_by_temperature_w_per_m_k": {"100 K": 1.41, "150 K": 1.97, "200 K": 2.52, "250 K": 3.06, "300 K": 3.6, "400 K": 4.71, "500 K": 5.85, "600 K": 7.04}, "notes_on_the_results": {"cautions": ["In cell 1, some interpolated modes away from Γ are imaginary, and are left out."]}}, "thermopower": {"method": "The same Kubo–Greenwood sums, in r²SCAN without spin, by our plane-wave PAW DFT code.", "known_error": "It isn't converged in the mesh or the broadening, and halving or doubling that flipped its sign in about a third of 270 alloys. In three papers' nine glasses, eight of them based on Ca or Ga, its sign was right, and its root-mean-square error was 4 µV/K, against 6 for guessing zero. It didn't follow their changes with composition.", "at_300_k_microvolt_per_k": -3.2, "its_standard_error_over_the_cells": 0.8, "at_other_broadenings_microvolt_per_k": {"0.05 eV": -5.8, "0.2 eV": -0.7}}, "density_of_states": {"method": "Our sums over the same levels, in r²SCAN without spin, by our plane-wave PAW DFT code, each broadened by exp(−x²/s²) with s = 0.15 eV, and counting both spins.", "known_error": "It wasn't checked against measurements. A measured Sommerfeld coefficient is larger than the bare one, by the electrons' coupling to vibrations and spins.", "at_the_fermi_level_per_ev_and_atom": 0.69, "bare_sommerfeld_coefficient_mj_per_k2_and_mole_of_atoms": 1.6, "by_depth_below_the_fermi_level_per_ev_and_atom": {"0.5 eV": 1.55, "1 eV": 2.33, "1.5 eV": 2.41, "2 eV": 2.26, "2.5 eV": 2.22, "3 eV": 1.78, "3.5 eV": 0.92, "4 eV": 0.52, "4.5 eV": 0.36, "5 eV": 0.29, "5.5 eV": 0.23, "6 eV": 0.19, "6.5 eV": 0.13, "7 eV": 0.06, "7.5 eV": 0.0, "8 eV": 0.0}}, "thermodynamics": {"method": "Our harmonic sums over the modes of cells 1 and 2, in r²SCAN without spin, by our plane-wave PAW DFT code, at constant volume and with no part for electrons or spins.", "known_error": "They weren't checked against measurements. They leave out anharmonicity, expansion, the glass transition and the configurational entropy.", "heat_capacity_j_per_g_k": {"100 K": 0.221, "150 K": 0.266, "200 K": 0.288, "250 K": 0.3, "300 K": 0.306, "400 K": 0.314, "500 K": 0.317, "600 K": 0.319}, "vibrational_entropy_at_300_k_j_per_k_and_mole_of_atoms": 37.5, "zero_point_energy_mev_per_atom": 28.2}, "run_times": ["r²SCAN ground state and Kubo–Greenwood sums in our DFT code, 6 runs (97 to 103 atoms): 347 to 489 s each on 16 vCPUs (AMD EPYC).", "r²SCAN relaxation, perturbation theory and Allen–Feldman sums in our DFT code, 2 runs (97 to 103 atoms): 912 to 1,091 s each on 16 vCPUs (AMD EPYC)."]}